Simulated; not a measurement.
{"formula": "Ca4Al2Si2O11", "space_group": "C2", "property": "point defect", "of": {"defect": "Ca vacancy", "site": ["Ca", "2a", 0, 0, 0]}, "method": {"name": "r²SCAN supercell at one k-point, searched from several starting structures in PBEsol, corrected for its size, and set against HSE06's band edges", "program": "VASP 6.6.1, with our DFT code for the band edges and the permittivity, and pydefect 0.10.1 for the correction", "known_error": "This sort of defect wasn't checked systematically, but donors' levels deeper than 0.1 eV were 0.4 eV from measured ones on average, and anion vacancies' 0.6 eV, and localised holes were up to 0.8 eV too deep; formation energies were 0.5 eV off for Schottky and Frenkel pairs, nearly all in halides, and a like calculation of neutral oxygen vacancies was 0.8 eV off."}, "notes": ["At a charge of 0 or above, the vacancy's holes can bond the anions around it in many ways. So further starting structures brought those anions together, or moved one towards the empty site. The most promising new structures, if any, were also relaxed in r²SCAN, and count where it finds them clearly lower. A still lower one isn't ruled out.", "The remaining notes are on the crystal's structure and ground state.", "The gap in r²SCAN is typically 20 to 30% too narrow, by our tests."], "caution": "Some of these results are doubtful; see the notes after them.", "values": {"host_band_gap_eV": 6.57, "stable_charges": [0, -1, -2], "further_charges_may_be_stable": true, "transition_levels": [{"charges": "0/-1", "above_valence_band_eV": null, "below_conduction_band_eV": null}, {"charges": "-1/-2", "above_valence_band_eV": 1.8, "below_conduction_band_eV": 4.77, "kind": "hole localised at the defect"}], "formation_energy_with_fermi_level_at_valence_band_top_eV": {"0": null, "-1": 3.37, "-2": 5.17}, "formation_energy_with_fermi_level_in_mid_gap_eV": -1.39, "growth_for_these_energies": {"favours_the_defect": "most", "chemical_potentials_from_elements_at_0_K_eV": {"Ca": -5.63}, "in_equilibrium_with": ["the phases into which the crystal would decompose, in its place", "O₂ gas at 1000 K and 1 bar", "solid Ca₂SiO₄ from the Materials Project", "solid Ca₂Al₂SiO₇ from the Materials Project", "solid Ca₃Al₂Si₃O₁₂ from the Materials Project"]}, "opposite_growth": {"chemical_potentials_from_elements_at_0_K_eV": {"Ca": -1.78}, "in_equilibrium_with": ["the phases into which the crystal would decompose, in its place", "elemental Si", "solid Ca₂SiO₄ from the Materials Project", "solid Ca₂Al₂SiO₇ from the Materials Project", "solid CaAl₂O₄ from the Materials Project"], "adds_to_formation_energy_eV": 3.85}, "unpaired_electrons": {"-1": 1, "-2": 0}, "capture_of_a_carrier": {"charge_before": -1, "captures": "electron", "zero_phonon_line_eV": 4.77, "relaxation_energy_eV": 1.25, "mean_phonon_energy_meV": 69, "huang_rhys_factor": 18.2, "classical_barrier_to_nonradiative_capture_eV": 2.48, "emission_peak_if_radiative_eV": 3.52, "emission_width_at_300_K_eV": 0.74}}, "structure": {"cell": {"a": 9.146, "b": 5.206, "c": 9.125, "beta": 109.52}, "sites": [["Ca", "2a", 0, 0, 0], ["Ca", "2b", 0, 0.5685, 0.5], ["Ca", "4c", 0.2382, 0.5061, 0.2215], ["Al", "4c", 0.1277, 0.507, 0.8793], ["Si", "4c", 0.1095, 0.0157, 0.3389], ["O", "2a", 0, 0.5334, 0], ["O", "4c", 0.0163, 0.7931, 0.7535], ["O", "4c", 0.0203, 0.2893, 0.2812], ["O", "4c", 0.1662, 0.9541, 0.5193], ["O", "4c", 0.2249, 0.2251, 0.9906], ["O", "4c", 0.2483, 0.9957, 0.2622]], "relaxed_in": "r²SCAN", "starting_structure": "a calculated one from the Materials Cloud three-dimensional crystals database, as copied in the data set Massive Atomic Diversity"}, "ground_state": {"method": "r²SCAN", "program": "our DFT code", "energy_above_hull_meV_per_atom": 34, "magnetic_order": "none"}, "notes_on_the_results": {"notes": ["Charges from +2 to −2 were calculated, in a supercell of 76 atoms whose images lie 10.4 Å apart. There, at one mean-value k-point, away from Γ, VASP relaxed 52 defect structures with PBEsol, and then, with r²SCAN, the best at each charge that the defect held. A relaxation stops, often at its first step in the second functional, once it is predicted to gain under 4 meV more in the first or 8 meV in the second, and that gain is counted. One that runs out of steps may have up to 50 meV left. The size correction (after Kumagai and Oba) uses a static permittivity of 11.6 to 19.1 by axis. Of three sites it is on the one that is lowest at a charge of −2, by 0.72 and 0.85 eV in PBEsol. Its other charges were started only there, and on another site its levels may differ.", "Aligned by the mean electrostatic potential, HSE06's valence-band top lies 0.82 eV below r²SCAN's, and its conduction-band bottom 0.19 eV above r²SCAN's, whose gap is 5.56 eV with the supercell's settings. Unless it is said below, a deep level stays put while those edges move, so its depth changes by that edge's shift.", "The level (0/−1) isn't given: a further hole may well be held like the one before it, but this method can't show how deeply. At the level (−1/−2) the hole is localised on a single O (one with 2 Al and 3 Ca neighbours). Its energy is taken from the orbital that it empties, in the distorted cell with that orbital filled, since r²SCAN would spread it out, and moves with the valence-band top from r²SCAN to HSE06. It isn't known whether the defect can turn positive.", "At a charge of −2, its 10 nearest O (at first 2.39 to 2.87 Å away) move about 0.1 Å outwards, and its 2 nearest Si (at first 2.92 Å away) move about 0.1 Å inwards. At a charge of −1 the defect has the localised hole. 71% of its orbital is on one O, with 12% on another O nearby. The first O's 2 bonds to Al, of 1.82 Å, lengthen by between 0.07 and 0.10 Å, and its 3 bonds to Ca, of 2.32 to 2.59 Å, lengthen by between 0.02 and 0.34 Å.", "At a charge of 0 it or the atoms near it can rearrange, but the best such structure that was found misses being stable by 0.39 eV where it comes nearest: one O atom nearby moves 1.1 Å, and then has 1 O at 1.53 Å and 1 Al at 1.87 Å.", "These energies put the crystal 34 meV per atom above its competing phases of other formulas, so it is taken as level with them, which narrows the chemical potentials' range or fixes them.", "At a charge of −1 the defect can capture an electron from the conduction-band bottom, which frees 4.77 eV. The atoms then move, by 2.4 amu^½ Å in mass-weighted distance, and give 1.25 eV to phonons, so the emission peaks at 3.52 eV. Of that relaxation, 0.44 eV is the correction for the cell's size, mostly for the ions' polarisation beyond it. The motion and its forces are only those within the cell. By the forces that set off that motion, the phonons' mean energy is 69 meV, and so the Huang–Rhys factor is 18. That makes the band 0.69 eV wide at half its height in the cold, and 0.74 eV at 300 K. The two states' parabolas cross 2.5 eV up, which is the classical barrier to capture without light. Any error in HSE06's gap passes into these energies. Stiff modes rule the phonons' mean energy, so the Huang–Rhys factor is a lower bound. The electron is taken from its band's edge, though by this method it first traps itself in this crystal, by 0.67 eV, which would lower the zero-phonon line by as much. In our tests in GaN, this method's emission peaks were 0.15 to 0.9 eV too low.", "These further numbers aren't settled. A state at a charge of +1 isn't counted, since this method can't put a further, loosely held hole on the same footing as the trapped first one. If it is counted, then by r²SCAN's own states, at +2, +1, 0, −1 and −2, without the trapped one, (+1/0) lies 0.06 eV above the valence-band top, (0/−2) lies 0.79 eV above the valence-band top and the metastable (0/−1) lies 1.02 eV above the valence-band top. A carrier in a wide orbital is counted from its band edge there, and moves with it from r²SCAN to HSE06. The energy of so spread a hole depends on the cell. At its one k-point, the perfect crystal's highest filled level lies 0.08 eV below the valence-band top.", "By this method a hole also traps itself in the perfect crystal, by 0.83 eV, so no more than the rest of its depth binds it to the defect.", "These numbers aren't settled, and are only for information. With the Fermi level at the valence-band top, the formation energy came out at 3.21 eV or less at a charge of 0. A bound isn't a run's energy, but that of the next charge with a weakly bound carrier added.", "O₂ is taken as no richer than at 1000 K and 1 bar, and all else is at 0 K. With the Fermi level less than 3.98 eV below the conduction-band bottom its energy is below zero, so it would form until it had pushed the Fermi level back.", "Only the nearest neighbours are listed, so longer bonds may be left out. HSE06 often makes so wide a gap too narrow, by a few tenths of an eV or, in the widest, by over 2 eV, so levels may lie further from one edge or both than is given, and one just inside the true gap may be missed. The edges' error also passes into the formation energies of charged states, and of those with a shallow or localised carrier."]}, "run_times": {"this_property": ["Our DFT code, r²SCAN single point (19 atoms, 64 k-points): 16 s on 4 vCPUs (AMD EPYC).", "Our DFT code, HSE06 single point with band energies (19 atoms, 24 k-points, bands at 1 k-point): 52 s on 16 vCPUs (AMD EPYC).", "Our DFT code, r²SCAN single point with band energies (19 atoms, 98 k-points, bands at 4 k-points): 20 s on 4 vCPUs (AMD EPYC).", "Our DFT code, r²SCAN DFPT Γ-point phonons, permittivity and Born charges with their ground state (19 atoms, 64 k-points, further k-points of its own for the field's response): 36 s on 16 vCPUs (AMD EPYC).", "pydefect, finite-size charge corrections, 49 runs: 1 to 4 s each on 4 vCPUs, summing to 2.2 min.", "Its runs, timed or not, include those on the perfect crystal, and any on an element, but not those behind its hull of competing phases."]}}